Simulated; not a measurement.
{"formula": "MgInAlSe4", "space_group": "I-4", "property": "Pockels effect", "method": {"name": "r²SCAN perturbation theory for χ⁽²⁾, the Raman tensors and the Born charges, and r²SCAN+rVV10 finite displacements for the vibrations at Γ, in a clamped cell at 0 K and at low optical frequency", "program": "The DFT code, with our own scripts for combining those by Veithen, Gonze and Ghosez's formula", "known_error": "In our tests on ten bulk crystals with gaps over 1.5 eV in r²SCAN, a main entry was typically 16% from the measured one and 0.6 to 1.3 times it, but three or four times off against films of AlN and GaN, and other entries were rougher."}, "notes": ["r is in Voigt's notation, with x, y and z along a, b and c. Symmetry gives the entries that aren't listed, and all change sign in the inverted crystal.", "Each largest value is over all polarisations of the light and directions of the field. The field's sense, which isn't given, is the one that makes r positive, and its parts' signs follow that.", "A field E changes the refractive index n by −n³rE/2.", "The remaining notes are on the crystal's structure and ground state.", "The gap in r²SCAN+rVV10 is typically 20 to 30% too narrow, by our tests."], "values": {"largest_r_pm_per_V": 3.69, "largest_n3r_pm_per_V": 46.5, "largest_n3r_over_the_permittivity_along_the_field_pm_per_V": 5.67, "of_the_largest_r": {"light_polarised": "at θ = 50° from z and φ = 45° from x", "field": "at θ = 65° from z and φ = 40° from x", "electrons_part_pm_per_V": 2.83, "ions_part_pm_per_V": 0.87, "clamped_permittivity_along_the_field": 8.21, "vibrations_that_give_most": [{"frequency_cm-1": 72, "part_pm_per_V": 1.38, "kinetic_energy": "73% on Se and 22% on In"}, {"frequency_cm-1": 208, "part_pm_per_V": -0.39, "kinetic_energy": "61% on Se and 38% on In"}]}, "r_pm_per_V": {"r41": -3.39, "r63": -2.64, "r51": -0.29, "r13": -0.01}, "electrons_parts_pm_per_V": {"r41": -2.45, "r63": -2.53, "r51": -0.21, "r13": -0.22}, "ions_parts_pm_per_V": {"r41": -0.94, "r63": -0.11, "r51": -0.08, "r13": 0.21}, "refractive_indices_for_light_polarised": {"across c": 2.311, "along c": 2.348}}, "structure": {"cell": {"a": 5.88, "c": 10.892}, "sites": [["Mg", "2a", 0, 0, 0], ["In", "2b", 0, 0, 0.5], ["Al", "2c", 0, 0.5, 0.25], ["Se", "8g", 0.2483, 0.2485, 0.1409]], "relaxed_in": "r²SCAN+rVV10", "starting_structure": "a calculated one from the Alexandria database"}, "ground_state": {"method": "r²SCAN+rVV10", "program": "dft", "energy_above_hull_meV_per_atom": 4, "magnetic_order": "none"}, "notes_on_the_results": {"notes": ["The electrons' response keeps r²SCAN's own gap, which is about 2.5 eV on its k-mesh, though a mesh can miss the band edges. The cell is clamped, as above its acoustic resonances, so the part that a piezoelectric strain adds is left out.", "The product n³r is largest for about the same light and field as r.", "The ratio of n³r to the clamped permittivity along the field is largest for about the same light and field as r."]}, "run_times": {"this_property": ["r²SCAN DFPT Raman tensors and χ⁽²⁾ with their ground state (7 atoms, 4×4×4 k-mesh, 5×5×5 k-mesh for the density and further k-points of its own for the field's response): 1.7 min on 16 vCPUs (AMD EPYC).", "r²SCAN+rVV10 finite-difference Γ-point phonons with their ground state (7 atoms, 75 k-points): 29 s on 16 vCPUs (AMD EPYC).", "r²SCAN DFPT permittivity and Born charges with their ground state (7 atoms, 75 k-points, further k-points of its own for the field's response): 21 s on 16 vCPUs (AMD EPYC).", "Together these used 41 vCPU-minutes."]}}